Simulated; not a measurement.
{"formula": "SrMgPt2Ge2", "space_group": "P-3m1", "property": "electric field gradients and quadrupole couplings", "method": {"name": "r²SCAN", "program": "dft", "known_error": "These runs use's own PAW data, which differ from the ground state's."}, "notes": ["The gradients are for atoms at rest. Vzz is the tensor's principal value of largest size. A coupling is the size of eQVzz/h, for the isotope's tabulated quadrupole moment Q (Stone, IAEA, INDC(NDS)-0833, 2021).", "Spin–orbit coupling is left out, which can move the gradients at and beside Pt. In our tests it moved some heavy elements' by next to nothing, and Bi's in Bi₂Se₃ by over half.", "We haven't compared a gradient at Pt with measurement, so the known error doesn't cover it."], "caution": "Some of these results are doubtful; see the notes after them.", "values": {"sites": {"Sr": {"Vzz_1e21_V_per_m2": -2.45, "asymmetry": 0.0, "isotope": "87Sr", "quadrupole_coupling_size_MHz": 18.1, "highest_NQR_line_MHz": 3.01}, "Mg": {"Vzz_1e21_V_per_m2": 0.98, "asymmetry": 0.0, "isotope": "25Mg", "quadrupole_coupling_size_MHz": 4.72, "highest_NQR_line_MHz": 1.42}, "Pt": {"Vzz_1e21_V_per_m2": 15.3, "asymmetry": 0.0, "Vzz_axis": "along c (towards a neighbouring Ge)"}, "Ge": {"Vzz_1e21_V_per_m2": 10.6, "asymmetry": 0.0, "isotope": "73Ge", "quadrupole_coupling_size_MHz": 50.0, "highest_NQR_line_MHz": 8.33}}}, "structure": {"cell": {"a": 4.345, "c": 7.362}, "sites": [["Sr", "1a", 0, 0, 0], ["Mg", "1b", 0, 0, 0.5], ["Pt", "2d", "1/3", "2/3", 0.3206], ["Ge", "2d", "1/3", "2/3", 0.6975]], "relaxed_in": "r²SCAN", "starting_structure": "a calculated one from the Alexandria database"}, "ground_state": {"method": "r²SCAN", "program": "dft", "energy_above_hull_meV_per_atom": 0, "magnetic_order": "none"}, "notes_on_the_results": {"notes": ["By Löwdin's projections in the DFT code, Pt's d orbitals hold 9.11 electrons, and dxy + dx²−y² − (dxz + dyz)/2 − dz² is −0.05, with z along the axis of Vzz. These counts move charge from anions to cations, so they compare only between sites with like neighbours, and to about 0.03 electron. A positive imbalance makes Vzz more positive, but uneven p orbitals, which aren't counted, often outweigh it.", "The gradient at Pt is what is left of large parts that cancel.", "At Sr, Mg and Ge, a coarser mesh of k-points may change the gradient by up to a quarter, or by 0.04 × 10²¹ V/m² where it is small."]}, "run_times": {"this_property": ["r²SCAN single point with electric field gradients (6 atoms, 3,600 k-points): 61 s on 4 vCPUs (Intel Xeon).", "r²SCAN single point with electric field gradients on a coarser k-mesh as a check (6 atoms, 1,944 k-points): 68 s on 4 vCPUs (Intel Xeon).", "r²SCAN single point (6 atoms, 972 k-points): 19 s on 4 vCPUs (AMD EPYC).", "Together these used 9.9 vCPU-minutes."]}}